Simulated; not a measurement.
{"formula": "SrZn2O3", "space_group": "Immm", "property": "band gap under pressure", "method": {"name": "r²SCAN, from cells of slightly less and more volume with the shape and atoms relaxed, at 0 K", "program": "dft", "known_error": "In our tests of r²SCAN on nine mostly stiff crystals without moments, the gap's dE/d ln V was on average 1.0 eV from the measured one and its dE/dP 7 meV per GPa, though a soft crystal's error per GPa can be many times that."}, "notes": ["The remaining notes are on the crystal's structure and ground state.", "The gap of an oxide of Zn, Cd, In or tetravalent Sn in r²SCAN is often half the real one."], "structure": {"cell": {"a": 3.322, "b": 4.261, "c": 10.433}, "sites": [["Sr", "2a", 0, 0, 0], ["Zn", "4i", 0, 0, 0.3119], ["O", "2c", 0.5, 0.5, 0], ["O", "4j", 0.5, 0, 0.1986]], "relaxed_in": "r²SCAN", "starting_structure": "a calculated one from the Open Quantum Materials Database"}, "values": {"gap_slope_with_pressure_meV_per_GPa": 19.0, "gap_slope_with_log_volume_eV": -2.51, "least_direct_gap_slope_with_log_volume_eV": -3.79, "hydrostatic_bulk_modulus_GPa": 132}, "ground_state": {"method": "r²SCAN", "program": "dft", "energy_above_hull_meV_per_atom": 33, "band_gap_eV": 1.87, "magnetic_order": "none"}, "notes_on_the_results": {"notes": ["With 2% less and more volume (steps of 0.02 in ln V), and the shape and atoms relaxed, the pressure changes by +2.75 and −2.52 GPa, which is a bulk modulus of 132 GPa. Each 1% of volume changes a by 0.45%, b by 0.32% and c by 0.22%.", "The r²SCAN gap changes by +50 meV when squeezed and by −51 meV when stretched, so dE/d ln V is −2.51 eV and dE/dP is 19.0 meV per GPa.", "The least direct gap changes by +76 meV when squeezed and by −76 meV when stretched, so its dE/d ln V is −3.79 eV and its dE/dP is 28.8 meV per GPa."]}, "run_times": {"this_property": ["r²SCAN relaxation in a fixed cell, 6 runs (6 atoms, 540 k-points): from 6 s (1 step) to 12 s (4 steps) on 4 vCPUs (AMD EPYC), summing to 51 s.", "r²SCAN single point with band energies, 3 runs (6 atoms, 144 k-points, bands at 63 k-points): 4 to 5 s each on 4 vCPUs (AMD EPYC), summing to 13 s.", "Together these used 4.3 vCPU-minutes."]}}